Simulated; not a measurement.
{"formula": "Sr5Ca3Mn7TiO24", "space_group": "Cm", "property": "orbital make-up of the electronic states", "method": {"name": "r²SCAN+U (U = 1.7 eV on Mn and 1.4 eV on Ti), with Löwdin's projections of the states", "program": "our DFT code", "known_error": "In our tests on eleven compounds of Cr to Ni, VASP's U, which acts on other orbitals than our DFT code's, gave the d states 1 to 9 points more of the valence edge, in one made the lowest empty state another band's, and moved the d states' centre up by up to 0.4 eV and the anion's p down by up to 0.6 in the five where those were compared, while another choice of orbitals often changes a share by 10 to 60% of itself."}, "notes": ["Our DFT code projects the states on free atoms' orbitals, made orthogonal by Löwdin's method, and our own script averages over energy, so counts and shares are approximate.", "A shell's centre is the mean energy of the middle 80% of its filled states, over all its element's atoms, and its marks are the means around their 10% and 90% points. Its count includes its share of the bonds, so a formally empty shell has one too.", "What a shell has below the lowest energy that is counted, as in the 2s bands of N, O and F, is left out, so its count can be short.", "Energies are from the valence-band top, and states are counted down to −12 eV. A shell may have gaps between its marks, so its centre is a mean and needn't be a level. Weight in a distant band can pull a mark far out, and the centre too.", "The U lowers the filled states of the shell that it acts on and raises the empty ones, so these figures depend on its size.", "The shares of the highest filled and the lowest empty state are means over any states that are degenerate with them. Those within 0.3 eV can differ, since a flatter band nearby can outweigh that state.", "The rest of the states lies in shells that aren't named, such as most elements' outer s, or in no orbital, as between the atoms. Most metals' empty p shells aren't projected on, so their neighbours' counts and shares take in part of that weight.", "The empty d shells of Sr and Ca are projected on for the shares, and not for the counts.", "The d shells of Sr and Ca are wide enough to take in part of the neighbours' states, so their weight in the filled states can be too high.", "The remaining notes are on the crystal's structure and ground state.", "In our tests on oxides, the gap in r²SCAN with a U missed measured ones by 0.5 eV on average, and was about as often too wide as too narrow.", "r²SCAN+U can choose the wrong magnetic order, or give one to a crystal that really has none."], "caution": "The crystal's structure or ground state is in some doubt; see the notes after the results.", "structure": {"cell": {"a": 10.766, "b": 10.693, "c": 7.545, "beta": 90.01}, "sites": [["Sr", "2a", 0, 0, 0], ["Sr", "2a", 0.0001, 0, 0.4978], ["Sr", "2a", 0.5023, 0, 0.4974], ["Sr", "4b", 0.249, 0.2519, 0.4974], ["Ca", "2a", 0.5002, 0, 1.0001], ["Ca", "4b", 0.2512, 0.2521, 1.0003], ["Mn", "2a", 0.2508, 0, 0.246], ["Mn", "2a", 0.7488, 0, 0.2455], ["Mn", "2a", 0.7488, 0, 0.7517], ["Mn", "4b", 0.5007, 0.249, 0.2455], ["Mn", "4b", 0.5008, 0.2491, 0.7519], ["Ti", "2a", 0.251, 0, 0.7525], ["O", "2a", 0.2307, 0, 0.0027], ["O", "2a", 0.2701, 0, 0.494], ["O", "2a", 0.7226, 0, 0.9986], ["O", "2a", 0.769, 0, 0.4981], ["O", "4b", 0.0295, 0.2511, 0.9988], ["O", "4b", 0.1233, 0.127, 0.7314], ["O", "4b", 0.1244, 0.3756, 0.2666], ["O", "4b", 0.1253, 0.1253, 0.268], ["O", "4b", 0.1245, 0.3756, 0.7294], ["O", "4b", 0.3718, 0.3723, 0.2211], ["O", "4b", 0.3718, 0.3724, 0.7763], ["O", "4b", 0.3761, 0.125, 0.214], ["O", "4b", 0.3781, 0.1268, 0.7778], ["O", "4b", 0.4802, 0.2489, 0.4976]], "relaxed_in": "r²SCAN+U (U = 1.7 eV on Mn and 1.4 eV on Ti)", "starting_structure": "a calculated one from the Alexandria database"}, "values": {"filled_shells": {"Mn 3d": {"electrons_per_atom": 4.8, "centre_eV": -4.24, "lower_mark_eV": -5.5, "upper_mark_eV": -1.2}, "Ti 3d": {"electrons_per_atom": 2.0, "centre_eV": -3.53, "lower_mark_eV": -5.1, "upper_mark_eV": -1.6}, "O 2p": {"electrons_per_atom": 5.1, "centre_eV": -2.45, "lower_mark_eV": -5.2, "upper_mark_eV": -0.5}}, "shares_within_0.3_eV_of_the_valence_band_top_percent": {"O 2p": 96, "Sr 4d": 1, "Mn 3d": 1, "Ca 3d": 1, "the rest": 1}, "shares_within_0.3_eV_of_the_conduction_band_bottom_percent": {"Mn 3d": 77, "O 2p": 14, "the rest": 9}, "shares_of_the_highest_filled_state_percent": {"O 2p": 97, "Sr 4d": 1, "Ca 3d": 1, "the rest": 1}, "shares_of_the_lowest_empty_state_percent": {"Mn 3d": 82, "O 2p": 9, "the rest": 9}, "other_spins_edge_below_the_valence_band_top_eV": 0.05, "other_spins_edge_above_the_conduction_band_bottom_eV": 0.0, "top_and_bottom_have_opposite_spins": false}, "ground_state": {"method": "r²SCAN+U", "program": "our DFT code", "energy_above_hull_meV_per_atom": 38, "magnetic_order": "ferrimagnetic", "kind_of_order_is_decided_in_this_method": false}, "notes_on_the_results": {"notes": ["The remaining notes are on the crystal's structure and ground state.", "The magnetic order is undecided, since the lowest states are too close to rank with confidence.", "In rougher runs, whose k-points may differ, another magnetic order lies only 1.9 meV per Mn above the one that is given, and has a gap in r²SCAN+U that is about 0.3 eV narrower."]}, "run_times": {"this_property": ["Our DFT code, r²SCAN+U single point with density of states, 2 runs (40 atoms, 4×4×4 k-mesh, 8×8×8 k-mesh for the density of states, spin-polarised): 10 to 11 min each on 16 vCPUs (AMD EPYC).", "Of these, the runs added for the analysis of the shells (methods run: r²SCAN+U) used 3.0 vCPU-hours.", "Of these, the runs added for the analysis of the band edges (methods run: r²SCAN+U) used 2.7 vCPU-hours.", "A calculation may also rest on runs that weren't added for it."]}}